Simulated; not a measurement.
{"series": "Defects on Si's site in 3C-SiC, at a charge of −1, as scatterers of heat", "what_changes": "the guest", "about": "These values are gathered from the members' own records, and the series may have further members that aren't given here. A pair of members is compared in the methods that have both. The methods disagree on it if two put it in opposite orders, each by more than any stated margin, and it's otherwise too close to tell if one is within that margin. Signs are counted likewise. A percentage is null where the mean size is within the margin. Agreement between methods doesn't show that they're right.", "quantities": [{"quantity": "the thermal resistivity that 1e20 defects per cm³ add at 300 K, in m K/kW", "methods_and_checks": ["Each value is from VASP's force constants in that method, our T-matrix for one defect, and phono3py's Boltzmann equation, with our own sum over the three lowest branches. HSE06 and PBEsol take part of their force constants from r²SCAN, so the three aren't independent. Scattering by free carriers is left out, and for dopants that give them the measured added resistivity is typically four times r²SCAN's. For other impurities r²SCAN's is typically off by a factor of 1.6, either way. Both missed our pass mark of 1.5. Defects nearly always lower the conductivity, so the tally of signs says little here."], "members": [{"member": "Li", "note": "It's rough in every method, for a reason that its own record gives.", "r²SCAN": 2.47, "HSE06": 2.58, "PBEsol": 2.8}, {"member": "Be", "r²SCAN": 1.67, "HSE06": 1.65}, {"member": "B", "r²SCAN": 0.465, "HSE06": 0.474, "PBEsol": 0.515}, {"member": "Al"}, {"member": "Ca", "r²SCAN": 2.98, "HSE06": 3.02, "PBEsol": 4.31}, {"member": "Sc", "r²SCAN": 2.2, "HSE06": 2.2, "PBEsol": 2.41}, {"member": "Fe", "r²SCAN": 2.08, "HSE06": 2.06, "PBEsol": 2.31}, {"member": "Ni", "r²SCAN": 2.19, "HSE06": 2.14, "PBEsol": 2.48}, {"member": "Cu", "note": "It's rough in r²SCAN, for a reason that its own record gives.", "r²SCAN": 6.5}, {"member": "Ga", "r²SCAN": 2.25, "HSE06": 2.23, "PBEsol": 2.46}, {"member": "Y", "r²SCAN": 3.53, "HSE06": 3.53, "PBEsol": 3.79}, {"member": "In", "r²SCAN": 3.23, "HSE06": 3.2, "PBEsol": 3.49}, {"member": "La", "r²SCAN": 4.55, "HSE06": 4.52, "PBEsol": 4.79}, {"member": "Gd", "r²SCAN": 4.59, "HSE06": 4.52, "PBEsol": 4.79}, {"member": "Er", "r²SCAN": 4.62, "HSE06": 4.56, "PBEsol": 4.84}]}, {"quantity": "the fall in the conductivity, as a mean over directions, at 300 K with 1e20 defects per cm³, in per cent", "methods_and_checks": ["Each value is from VASP's force constants in that method, our T-matrix for one defect, and phono3py's Boltzmann equation, with our own sum over the three lowest branches. HSE06 and PBEsol take part of their force constants from r²SCAN, so the three aren't independent. Scattering by free carriers is left out, and for dopants that give them the measured added resistivity is typically four times r²SCAN's. For other impurities r²SCAN's is typically off by a factor of 1.6, either way. Both missed our pass mark of 1.5. Defects nearly always lower the conductivity, so the tally of signs says little here."], "members": [{"member": "Li", "note": "It's rough in every method, for a reason that its own record gives.", "r²SCAN": 54.1, "HSE06": 57.1, "PBEsol": 56.4}, {"member": "Be", "r²SCAN": 44.4, "HSE06": 46.0}, {"member": "B", "r²SCAN": 18.2, "HSE06": 19.7, "PBEsol": 19.2}, {"member": "Al"}, {"member": "Ca", "r²SCAN": 58.7, "HSE06": 61.0, "PBEsol": 66.6}, {"member": "Sc", "r²SCAN": 51.2, "HSE06": 53.3, "PBEsol": 52.8}, {"member": "Fe", "r²SCAN": 49.8, "HSE06": 51.6, "PBEsol": 51.6}, {"member": "Ni", "r²SCAN": 51.1, "HSE06": 52.5, "PBEsol": 53.4}, {"member": "Cu", "note": "It's rough in r²SCAN, for a reason that its own record gives.", "r²SCAN": 75.6}, {"member": "Ga", "r²SCAN": 51.7, "HSE06": 53.5, "PBEsol": 53.2}, {"member": "Y", "r²SCAN": 62.7, "HSE06": 64.6, "PBEsol": 63.7}, {"member": "In", "r²SCAN": 60.6, "HSE06": 62.3, "PBEsol": 61.7}, {"member": "La", "r²SCAN": 68.5, "HSE06": 70.0, "PBEsol": 68.9}, {"member": "Gd", "r²SCAN": 68.6, "HSE06": 70.1, "PBEsol": 68.9}, {"member": "Er", "r²SCAN": 68.8, "HSE06": 70.2, "PBEsol": 69.1}]}, {"quantity": "the guest's mean stiffness against being moved alone, as a change in per cent from that of the atom that it replaces", "methods_and_checks": ["Each value is from VASP's force constants in that method, our T-matrix for one defect, and phono3py's Boltzmann equation, with our own sum over the three lowest branches. HSE06 and PBEsol take part of their force constants from r²SCAN, so the three aren't independent. Scattering by free carriers is left out, and for dopants that give them the measured added resistivity is typically four times r²SCAN's. For other impurities r²SCAN's is typically off by a factor of 1.6, either way. Both missed our pass mark of 1.5."], "members": [{"member": "Li", "note": "It's rough in every method, for a reason that its own record gives.", "r²SCAN": -79.0, "HSE06": -79.0, "PBEsol": -79.0}, {"member": "Be", "r²SCAN": -61.0, "HSE06": -59.0}, {"member": "B", "r²SCAN": -40.0, "HSE06": -38.0, "PBEsol": -37.0}, {"member": "Al", "r²SCAN": -23.0, "HSE06": -24.0, "PBEsol": -24.0}, {"member": "Ca", "r²SCAN": -41.0, "HSE06": -42.0, "PBEsol": -42.0}, {"member": "Sc", "r²SCAN": -20.0, "HSE06": -21.0, "PBEsol": -21.0}, {"member": "Fe", "r²SCAN": -34.0, "HSE06": -32.0, "PBEsol": -34.0}, {"member": "Ni", "r²SCAN": -44.0, "HSE06": -42.0, "PBEsol": -47.0}, {"member": "Cu", "note": "It's rough in r²SCAN, for a reason that its own record gives.", "r²SCAN": -62.0}, {"member": "Ga", "r²SCAN": -28.0, "HSE06": -29.0, "PBEsol": -29.0}, {"member": "Y", "r²SCAN": -16.0, "HSE06": -17.0, "PBEsol": -15.0}, {"member": "In", "r²SCAN": -22.0, "HSE06": -22.0, "PBEsol": -23.0}, {"member": "La", "r²SCAN": -24.0, "HSE06": -25.0, "PBEsol": -25.0}, {"member": "Gd", "r²SCAN": -11.0, "HSE06": -13.0, "PBEsol": -11.0}, {"member": "Er", "r²SCAN": -10.0, "HSE06": -12.0, "PBEsol": -10.0}], "agreement": {"margin": 2.0, "all methods": {"on_each_member's_sign": {"agree": 14, "disagree": 0}, "on_each_pair's_order": {"agree": 84, "disagree": 0, "too_close_to_tell": 7}}, "HSE06 against r²SCAN": {"on_each_member's_sign": {"agree": 14, "disagree": 0}, "on_each_pair's_order": {"agree": 84, "disagree": 0, "too_close_to_tell": 7}, "mean_difference": -0.143, "mean_absolute_difference_as_percent_of_the_mean_size": 4.0, "mean_absolute_difference_in_changes_between_members_as_percent_of_their_mean_size": 7.7}, "PBEsol against r²SCAN": {"on_each_member's_sign": {"agree": 13, "disagree": 0}, "on_each_pair's_order": {"agree": 72, "disagree": 0, "too_close_to_tell": 6}, "mean_difference": -0.385, "mean_absolute_difference_as_percent_of_the_mean_size": 3.3, "mean_absolute_difference_in_changes_between_members_as_percent_of_their_mean_size": 7.3}}}]}